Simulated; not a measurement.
{"formula": "Rb3Ti3P7S25", "space_group": "P6_3", "property": "electric field gradients and quadrupole couplings", "method": {"name": "r²SCAN+rVV10", "program": "dft", "known_error": "In our tests on 74 crystals, 83 quadrupole couplings of various elements lay typically 10% from the measured ones, and within 25% four times in five, though small ones can be far off."}, "notes": ["The gradients are for atoms at rest. Vzz is the tensor's principal value of largest size. A coupling is the size of eQVzz/h, for the isotope's tabulated quadrupole moment Q (Stone, IAEA, INDC(NDS)-0833, 2021). A site's number counts its element's sites in the structure's order.", "The remaining notes are on the crystal's structure and ground state.", "The gap in r²SCAN+rVV10 is typically 20 to 30% too narrow, by our tests."], "values": {"sites": {"Rb": {"Vzz_1e21_V_per_m2": -2.71, "asymmetry": 0.18, "isotope": "87Rb", "quadrupole_coupling_size_MHz": 8.74, "highest_NQR_line_MHz": 4.39}, "Ti": {"Vzz_1e21_V_per_m2": -1.47, "asymmetry": 0.5, "Vzz_axis": "at 63° to its shortest bond (to S)", "isotope": "49Ti", "quadrupole_coupling_size_MHz": 8.75, "highest_NQR_line_MHz": 1.83}, "P1": {"Vzz_1e21_V_per_m2": -3.65, "asymmetry": 0.0}, "P2": {"Vzz_1e21_V_per_m2": 0.9, "asymmetry": 0.16}, "P3": {"Vzz_1e21_V_per_m2": 4.88, "asymmetry": 0.64}, "S1": {"Vzz_1e21_V_per_m2": 18.7, "asymmetry": 0.0, "isotope": "33S", "quadrupole_coupling_size_MHz": 31.4, "highest_NQR_line_MHz": 15.7}, "S2": {"Vzz_1e21_V_per_m2": 15.5, "asymmetry": 0.26, "isotope": "33S", "quadrupole_coupling_size_MHz": 25.9, "highest_NQR_line_MHz": 13.1}, "S3": {"Vzz_1e21_V_per_m2": 15.6, "asymmetry": 0.3, "isotope": "33S", "quadrupole_coupling_size_MHz": 26.1, "highest_NQR_line_MHz": 13.3}, "S4": {"Vzz_1e21_V_per_m2": 15.0, "asymmetry": 0.19, "isotope": "33S", "quadrupole_coupling_size_MHz": 25.2, "highest_NQR_line_MHz": 12.7}, "S5": {"Vzz_1e21_V_per_m2": 15.8, "asymmetry": 0.3, "isotope": "33S", "quadrupole_coupling_size_MHz": 26.6, "highest_NQR_line_MHz": 13.5}, "S6": {"Vzz_1e21_V_per_m2": 18.2, "asymmetry": 0.07, "isotope": "33S", "quadrupole_coupling_size_MHz": 30.5, "highest_NQR_line_MHz": 15.3}, "S7": {"Vzz_1e21_V_per_m2": 15.0, "asymmetry": 0.14, "isotope": "33S", "quadrupole_coupling_size_MHz": 25.1, "highest_NQR_line_MHz": 12.6}, "S8": {"Vzz_1e21_V_per_m2": 16.6, "asymmetry": 0.3, "isotope": "33S", "quadrupole_coupling_size_MHz": 27.8, "highest_NQR_line_MHz": 14.1}, "S9": {"Vzz_1e21_V_per_m2": -19.7, "asymmetry": 0.69, "isotope": "33S", "quadrupole_coupling_size_MHz": 33.0, "highest_NQR_line_MHz": 17.8}}}, "structure": {"cell": {"a": 18.299, "c": 6.825}, "sites": [["Rb", "6c", 0.1222, 0.5161, 0], ["Ti", "6c", 0.082, 0.7734, 0.6086], ["P", "2b", "1/3", "2/3", 0.5024], ["P", "6c", 0.0632, 0.2588, 0.3896], ["P", "6c", 0.1308, 0.6374, 0.5053], ["S", "2b", "1/3", "2/3", 0.7875], ["S", "6c", 0.0629, 0.8198, 0.9222], ["S", "6c", 0.0673, 0.8704, 0.3979], ["S", "6c", 0.07, 0.3163, 0.1271], ["S", "6c", 0.0742, 0.6838, 0.3272], ["S", "6c", 0.085, 0.5151, 0.5074], ["S", "6c", 0.1181, 0.3471, 0.6039], ["S", "6c", 0.138, 0.6908, 0.772], ["S", "6c", 0.2542, 0.7028, 0.3604]], "relaxed_in": "r²SCAN+rVV10", "starting_structure": "a calculated one from the Open Quantum Materials Database"}, "ground_state": {"method": "r²SCAN+rVV10", "program": "dft", "energy_above_hull_meV_per_atom": 0, "magnetic_order": "none"}, "run_times": {"this_property": ["r²SCAN+rVV10 single point with electric field gradients (76 atoms, 24 k-points): 89 s on 16 vCPUs (AMD EPYC)."]}}